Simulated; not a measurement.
{"formula": "CsPb(CO3)F", "space_group": "P-6m2", "property": "refractive index and optical absorption", "method": {"name": "r²SCAN by independent particles, moved to HSE06's gap, without excitons, local fields, phonons or spin–orbit coupling", "program": "dft", "known_error": "In our tests on 54 crystals with direct gaps over 1.2 eV, it missed the refractive index measured below the gap by 3% on average, while Abbe numbers were about a quarter too high, and absorption near the edge was often only half the measured."}, "notes": ["The onsets share the error of HSE06's gap. In our tests on ten halides of Tl or Pb, HSE06 without spin–orbit coupling missed the measured gap by 0.3 eV on average, either way.", "In our tests on five halides of Tl or Pb, HSE06's gap with the coupling was 0.4 to 1.0 eV narrower than the measured one.", "The remaining notes are on the crystal's structure and ground state.", "The gap in r²SCAN is typically 20 to 30% too narrow, by our tests.", "With spin–orbit coupling a gap in r²SCAN is usually too narrow, so it needn't be nearer the real one than the gap without."], "caution": "Some of these results are doubtful; see the notes after them.", "values": {"refractive_index_at_long_wavelengths": 1.79, "electronic_permittivity": 3.19, "refractive_index_at_589_nm": 1.82, "refractive_index_at_589_nm_by_polarisation": {"across c": 1.87, "along c": 1.74}, "birefringence_at_long_wavelengths": 0.121, "birefringence_at_589_nm": 0.129, "abbe_number": 30, "onset_of_direct_absorption_at_1_per_μm_eV": 5.02, "onset_above_band_gap_eV": 0.32, "onset_of_direct_absorption_at_10_per_μm_eV": 5.16, "direct_absorption_at_589_nm_per_μm": 0, "efficiency_of_an_ideal_solar_cell_0.5_μm_thick_by_direct_absorption_percent": 0.0}, "structure": {"cell": {"a": 5.414, "c": 4.985}, "sites": [["Cs", "1a", 0, 0, 0], ["Pb", "1d", "1/3", "2/3", 0.5], ["C", "1f", "2/3", "1/3", 0.5], ["O", "3k", 0.8041, 0.1959, 0.5], ["F", "1c", "1/3", "2/3", 0]], "relaxed_in": "r²SCAN", "starting_structure": "a measured one from the Crystallography Open Database"}, "measured": ["The measured optical gap is 4.15 eV, at an unstated temperature, by UV-visible diffuse reflectance, taken here to be of the form with space group P-6m2 (quoted by Narsimha Rao et al., Physical Chemistry Chemical Physics, 2017).", "A measured optical gap includes the effect of vibrations, which usually narrow it, by as much as 1 eV in the widest gaps. The exciton's binding lowers it too, and only some calculations include that. It can lie above a calculated one where the gap is indirect or forbidden, or where it is read from a Tauc plot, which depends on the kind of transition that is assumed."], "ground_state": {"method": "r²SCAN", "program": "dft", "energy_above_hull_meV_per_atom": 0, "magnetic_order": "none"}, "notes_on_the_results": {"notes": ["Every transition is moved up by 0.74 eV, which makes the least direct gap 5.02 eV, as in HSE06. The band gap in HSE06 is 4.71 eV, and without phonons nothing is absorbed between the two.", "The transition across r²SCAN's least direct gap, at H, is allowed: its Kane energy 2|p|²/m is 2.37 eV, as a mean over polarisations (0.00 across c and 7.1 along c).", "Some polarisation reaches 1 per μm at 5.02 eV, and at 5.37 eV all of them do, a spread of 0.35 eV. By axis, it is first reached at 5.37 eV across c and 5.02 eV along c.", "Up to 12 eV, the mean ε₂, smoothed, has 5 peaks, of which the lowest in energy and the most prominent are 5.3 at 6.2 eV, 3.7 at 7.9 eV, 3.4 at 8.7 eV and 2.0 at 9.3 eV.", "Local fields, which are strong in a molecule or a molecular ion, would lower the index most along its bonds, and can halve the birefringence, though they hardly changed a carbonate's. If p, d or f levels of Pb form a band edge, spin–orbit coupling mixes them, which can shrink the spread between polarisations.", "Spin–orbit coupling, which is left out, narrows the least direct gap by 1.04 eV, and may move the onsets by as much."]}, "run_times": {"this_property": ["HSE06 single point with band energies (7 atoms, 4×4×4 k-mesh, bands at 2 k-points): 13 s on 16 vCPUs (AMD EPYC).", "r²SCAN single point with independent-particle optics, 2 runs (7 atoms, 150 k-points): 7 s (1 k-point for the optics, 15 empty bands) and 60 s (26 empty bands) on 4 vCPUs (AMD EPYC).", "Together these used 7.9 vCPU-minutes."]}}